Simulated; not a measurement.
{"formula": "Na2NiIrO4", "space_group": "P2/m", "property": "orbital make-up of the electronic states", "method": {"name": "r²SCAN+U (U = 2.4 eV on Ni), with Löwdin's projections of the states", "program": "our DFT code", "known_error": "In our tests on eleven compounds of Cr to Ni, VASP's U, which acts on other orbitals than our DFT code's, gave the d states 1 to 9 points more of the valence edge, in one made the lowest empty state another band's, and moved the d states' centre up by up to 0.4 eV and the anion's p down by up to 0.6 in the five where those were compared, while another choice of orbitals often changes a share by 10 to 60% of itself."}, "notes": ["Our DFT code projects the states on free atoms' orbitals, made orthogonal by Löwdin's method, and our own script averages over energy, so counts and shares are approximate.", "A shell's centre is the mean energy of the middle 80% of its filled states, over all its element's atoms, and its marks are the means around their 10% and 90% points. Its count includes its share of the bonds, so a formally empty shell has one too.", "What a shell has below the lowest energy that is counted, as in the 2s bands of N, O and F, is left out, so its count can be short.", "Energies are from the valence-band top, and states are counted down to −12 eV. A shell may have gaps between its marks, so its centre is a mean and needn't be a level. Weight in a distant band can pull a mark far out, and the centre too.", "The U lowers the filled states of the shell that it acts on and raises the empty ones, so these figures depend on its size.", "The shares of the highest filled and the lowest empty state are means over any states that are degenerate with them. Those within 0.3 eV can differ, since a flatter band nearby can outweigh that state.", "The rest of the states lies in shells that aren't named, such as most elements' outer s, or in no orbital, as between the atoms. Most metals' empty p shells aren't projected on, so their neighbours' counts and shares take in part of that weight.", "These states are calculated without spin–orbit coupling, which would split Ir 5d.", "The remaining notes are on the crystal's structure and ground state.", "The magnetic orders were compared without spin–orbit coupling, which is strong on Ir, and can change which is lowest.", "r²SCAN+U can choose the wrong magnetic order, or give one to a crystal that really has none."], "caution": "The crystal's structure or ground state is in some doubt; see the notes after the results.", "values": {"filled_shells": {"Ni 3d": {"electrons_per_atom": 8.2, "centre_eV": -3.61, "lower_mark_eV": -6.2, "upper_mark_eV": -1.9}, "Ir 5d": {"electrons_per_atom": 6.8, "centre_eV": -3.36, "lower_mark_eV": -6.9, "upper_mark_eV": -0.4}, "O 2p": {"electrons_per_atom": 5.1, "centre_eV": -4.26, "lower_mark_eV": -6.7, "upper_mark_eV": -1.5}}, "shares_within_0.3_eV_of_the_valence_band_top_percent": {"Ir 5d": 55, "O 2p": 39, "Ni 3d": 3, "the rest": 3}, "shares_within_0.3_eV_of_the_conduction_band_bottom_percent": {"Ir 5d": 57, "O 2p": 37, "Ni 3d": 3, "the rest": 3}, "shares_of_the_highest_filled_state_percent": {"Ir 5d": 56, "O 2p": 42, "the rest": 2}, "shares_of_the_lowest_empty_state_percent": {"Ir 5d": 60, "O 2p": 32, "Ni 3d": 3, "the rest": 5}}, "structure": {"cell": {"a": 5.324, "b": 3.122, "c": 5.458, "beta": 109.41}, "sites": [["Na", "1a", 0, 0, 0], ["Na", "1e", 0.5, 0.5, 0], ["Ni", "1f", 0, 0.5, 0.5], ["Ir", "1g", 0.5, 0, 0.5], ["O", "2m", 0.2423, 0, 0.6981], ["O", "2n", 0.276, 0.5, 0.2977]], "relaxed_in": "r²SCAN+U (U = 2.4 eV on Ni)", "starting_structure": "a calculated one, made by putting other elements into a structure from the Materials Project or the Crystallography Open Database and relaxing it with the learned potential PET-OMat"}, "ground_state": {"method": "r²SCAN+U", "program": "our DFT code", "energy_above_hull_meV_per_atom": 3, "magnetic_order": "antiferromagnetic"}, "notes_on_the_results": {"notes": ["The remaining notes are on the crystal's structure and ground state.", "In its magnetic order, a distortion shifts atoms by up to 0.05 Å, which is averaged out in the structure that is given.", "The electrons with a U may settle in several states, and this is the lowest that a search found in this cell.", "The ground state's band edges weren't searched for again with spin–orbit coupling, so its gap with that may be too wide.", "The crystal has moments on Ir, which has no U, and in our tests on such compounds so narrow a gap in r²SCAN+U was typically a seventh of HSE06's."]}, "run_times": {"this_property": ["Our DFT code, r²SCAN+U single point with density of states (32 atoms, 6×6×6 k-mesh, 11×11×11 k-mesh for the density of states, spin-polarised): 2.7 min on 16 vCPUs (AMD EPYC)."]}}